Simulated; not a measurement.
{"formula": "Tc2Br3F3", "space_group": "P2/c", "property": "effective masses", "method": {"name": "r²SCAN+rVV10 without spin–orbit coupling or phonons, as the bare bands' conductivity masses, averaged over each edge's carriers at 300 K", "program": "The DFT code and BoltzTraP2 26.3.1"}, "notes": ["A carrier's mass is the harmonic mean over directions.", "The distance to the next band is the least at one k-point, among the states within 0.1 eV of the edge.", "The moments are held in their order, which a real crystal may have lost at 300 K. Another order, even of nearly the same energy, can halve or double a heavy mass.", "Values are capped at 50 mₑ. A heavier mass is only rough, and the interpolation's noise can make it far too light.", "Coordinates of k are in the reciprocal axes of the conventional cell.", "The remaining notes are on the crystal's structure and ground state.", "Without a U, the gap in r²SCAN+rVV10 of a compound with moments on an open d shell can be several times too narrow.", "r²SCAN+rVV10 can choose the wrong magnetic order, or give one to a crystal that really has none."], "caution": "Some of these results are doubtful; see the notes after them.", "structure": {"cell": {"a": 4.548, "b": 7.898, "c": 10.865, "beta": 112.04}, "sites": [["Tc", "4g", 0.4145, 0.0873, 0.3301], ["Br", "2e", 0, 0.8507, 0.25], ["Br", "4g", 0.3298, 0.3426, 0.0637], ["F", "2e", 0, 0.2202, 0.25], ["F", "4g", 0.2984, 0.063, 0.5443]], "relaxed_in": "r²SCAN+rVV10", "starting_structure": "a calculated one from the Alexandria database"}, "values": {"electron_mass_mₑ": 37, "electron_masses_by_direction_mₑ": {"at 2° from c": 29, "at 2° from the normal to the bc plane": 36, "along b": "over 50"}, "electron_mass_within_layers_mₑ": 32, "electron_density_of_states_mass_mₑ": 22, "effective_density_of_conduction_states_at_300_K_per_cm3": 2.7e+21, "conduction_bottom_at": "near k = (0.25, 0.17, 0.25)", "distance_to_the_next_conduction_band_of_its_spin_eV": 0.0, "hole_mass_mₑ": 13, "hole_masses_by_direction_mₑ": {"at 10° from the normal to the bc plane": 8.8, "along b": 12, "at 10° from c": 28}, "hole_mass_within_layers_mₑ": 13, "hole_density_of_states_mass_mₑ": 13, "effective_density_of_valence_states_at_300_K_per_cm3": 1.1e+21, "valence_top_at": "zone-boundary point k = (0.5, 0, 0)", "distance_to_the_next_valence_band_of_its_spin_eV": 0.0}, "ground_state": {"method": "r²SCAN+rVV10", "program": "dft", "energy_above_hull_meV_per_atom": 64, "magnetic_order": "antiferromagnetic"}, "notes_on_the_results": {"notes": ["Electrons, whose edge lies at a point near k = (0.25, 0.17, 0.25): 28.7 mₑ at 2° from c, 35.8 at 2° from the normal to the bc plane and 54 along b, with a harmonic mean of 36.9. Within the layers the mass runs from 28.7 mₑ at 2° from c to 35.8 at 2° from the normal to the bc plane, with a harmonic mean of 31.9. Their density-of-states mass, with all bands and valleys, is 22.4 mₑ. At the edge's own wavevector, the next band of its spin lies 0.07 eV higher. Among the states within 0.1 eV of the edge, that vertical distance falls to zero.", "HSE06 puts the valence top near k = (0.4, 0.1, −0.4), so the holes' masses may differ from these.", "The gap of these bands, 1.49 eV, is well under HSE06's, 2.49, so their edges may be other states than the real ones, or have other shapes.", "The remaining notes are on the crystal's structure and ground state.", "The crystal's relaxation began in space group P-1 with 16 atoms in the primitive cell, and ended within 0.03 Å of the higher symmetry of space group P2/c.", "Started from a learned potential's guess instead, DFT relaxes the crystal into another form, with space group P-1 and 21.83 Å³ per atom, which is 8 meV per atom lower, and which the energy above the hull doesn't count."], "on_the_method": {"known_error": "We have no test on magnets or on bands as narrow as its electrons' and holes', whose masses depend strongly on the functional, and whose real carriers often hop as small polarons."}}, "run_times": {"this_property": ["r²SCAN+rVV10 single point with band energies, 5 runs (16 atoms, 108 k-points, spin-polarised): from 29 s (bands at 74 k-points) to 68 s (bands at 320 k-points) on 16 vCPUs (Intel Xeon), summing to 4.1 min.", "BoltzTraP2, band interpolation and Boltzmann transport (16 atoms, 16 bands, 343 irreducible k-points): 5 s on 4 vCPUs (AMD EPYC).", "Together these used 66 vCPU-minutes."]}}